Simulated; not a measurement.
{"formula": "SnSb", "space_group": "Cmcm", "property": "Bader charges", "method": {"name": "r²SCAN+rVV10, with Bader's analysis of the density", "program": "our DFT code", "known_error": "In our tests on over 100 crystals, our DFT code's and VASP's mean charges of an element differed by 0.01 e in the median, and by about 0.3 e at most, in perchlorates, where our DFT code's match a calculation with all the electrons."}, "notes": ["A Bader charge is not an oxidation state: in a salt it's usually smaller, and in an alloy it also counts how the atoms share the space.", "Our own script averages the atoms' charges, and gives any maximum of the density on a bond between two like atoms of a non-metal or metalloid to those atoms.", "Electrons between the atoms, as in an electride, count as an atom's unless the density has a maximum there.", "The values leave out spin–orbit coupling."], "caution": "The crystal's structure or ground state is in some doubt; see the notes after the results.", "structure": {"cell": {"a": 5.98, "b": 6.683, "c": 5.96}, "sites": [["Sn", "4c", 0, 0.0371, 0.25], ["Sb", "4c", 0, 0.4675, 0.25]], "relaxed_in": "r²SCAN+rVV10", "starting_structure": "a calculated one from the Alexandria database"}, "values": {"mean_charges_e": {"Sn": 0.22, "Sb": -0.22}, "mean_basin_volumes_Å3": {"Sn": 27.8, "Sb": 31.7}}, "ground_state": {"method": "r²SCAN+rVV10", "program": "our DFT code", "energy_above_hull_meV_per_atom": 25, "magnetic_order": "none"}, "notes_on_the_results": {"notes": ["The remaining notes are on the crystal's structure and ground state.", "The crystal lies 25 meV per atom above another structure of this formula, one built by analogy with a form of GeAs, in space group C2/m.", "Another structure of this formula, one from the Materials Project in space group Fm-3m, lies 19 meV per atom below the crystal."]}, "run_times": {"this_property": ["Our DFT code, r²SCAN+rVV10 single point with Bader charges (4 atoms, 1,936 k-points): 13 s on 16 vCPUs (Intel Xeon)."]}}